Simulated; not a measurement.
{"formula": "YNi6Zn6", "space_group": "Immm", "property": "plasma frequency and Fermi velocity", "method": {"name": "r²SCAN", "program": "The DFT code and BoltzTraP2 26.3.1", "known_error": "In our tests on 28 metals, its plasma frequencies missed the measured ones by 13% in the median and were mostly too high, most of all in the magnets Fe and FeSn, at 1.7 and 2.6 times the measured."}, "notes": ["BoltzTraP2 interpolated the bands from 4508 irreducible k-points. The sums over the Fermi surface are at 300 K, without spin–orbit coupling. The plasma frequency is Drude's, unscreened. All electrons are taken to have one mean free path λ, which isn't calculated. Correlations that make electrons heavier are left out."], "structure": {"cell": {"a": 4.892, "b": 8.209, "c": 8.503}, "sites": [["Y", "2a", 0, 0, 0], ["Ni", "4h", 0, 0.2693, 0.5], ["Ni", "8k", 0.25, 0.25, 0.25], ["Zn", "4g", 0, 0.3429, 0], ["Zn", "4i", 0, 0, 0.3509], ["Zn", "4j", 0.5, 0, 0.2036]], "relaxed_in": "r²SCAN", "starting_structure": "a calculated one from the Alexandria database"}, "values": {"plasma_frequency_eV": 3.9, "rms_fermi_velocity_1e5_m_per_s": 3.98, "resistivity_times_mean_free_path_1e-16_ohm_m2": 14.0, "lowest_plasma_frequency_eV": 2.78, "highest_plasma_frequency_eV": 5.2, "resistivity_times_mean_free_path_along_best_axis_1e-16_ohm_m2": 8.59, "resistivity_times_mean_free_path_along_worst_axis_1e-16_ohm_m2": 23.8}, "ground_state": {"method": "r²SCAN", "program": "dft", "energy_above_hull_meV_per_atom": 31, "magnetic_order": "none"}, "notes_on_the_results": {"notes": ["The plasma frequency is 5.20 eV along b, 3.29 along c and 2.78 along a, with a root mean square of 3.90. On their own k-mesh, these sums have 0.48 states per eV and atom at the Fermi level.", "The resistivity times λ is 8.59 × 10⁻¹⁶ Ω m² along b, 17.9 along c and 23.8 along a, with a harmonic mean of 14.0."]}, "run_times": {"this_property": ["r²SCAN single point with band energies, 14 runs (13 atoms, 256 k-points): from 7 s (bands at 89 k-points) to 37 s (bands at 902 k-points) on 16 vCPUs (AMD EPYC), summing to 5.9 min.", "BoltzTraP2, band interpolation and Boltzmann transport, 4 runs (13 atoms): from 5 s (6 bands, 89 irreducible k-points) to 19 s (7 bands, 1,408 irreducible k-points) on 4 vCPUs (AMD EPYC), summing to 37 s.", "BoltzTraP2, band interpolation and Boltzmann transport (13 atoms, 7 bands, 4,508 irreducible k-points): 78 s on 32 vCPUs (Intel Xeon).", "Together these used 2.3 vCPU-hours."]}}